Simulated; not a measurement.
{"formula": "BiSb3S6", "space_group": "P2_1/m", "property": "dielectric response", "method": {"name": "r²SCAN perturbation theory for the field, and r²SCAN+rVV10 finite displacements for the vibrations, at 0 K", "program": "dft", "known_error": "In our tests of r²SCAN on salts of Pb or Bi, without spin–orbit coupling, the static permittivity was typically 17% from the measured one and up to 68% (12 crystals), and the electronic permittivity was typically 26% too low where it was over 10 (6 crystals)."}, "notes": ["The indices and the reflectance, at normal incidence, hold well below the gap and above the vibrations, and the polarisability is by Clausius and Mossotti's relation. A single permittivity is a mean over directions, and the single index and the reflectance follow from the mean electronic permittivity. The principal indices are listed lowest first, and the birefringence is their spread.", "Tensors have x along a and y in the plane of a and b, and a Born tensor is that of the atom at its site's listed position, with a row for each direction of the field. An element's sites are numbered in the structure's order.", "The listed frequencies are harmonic, at Γ and transverse, with each degenerate set given once. Stability away from Γ wasn't calculated.", "The remaining notes are on the crystal's structure and ground state.", "Without spin–orbit coupling, a narrow gap in r²SCAN+rVV10 of a compound of Sb, Te, Hg or Tl can be too wide as well as too narrow.", "With spin–orbit coupling a gap in r²SCAN+rVV10 is usually too narrow, so it needn't be nearer the real one than the gap without."], "caution": "Some of these results are doubtful; see the notes after them.", "structure": {"cell": {"a": 11.314, "b": 3.868, "c": 11.591, "beta": 100.21}, "sites": [["Bi", "2e", 0.1803, 0.25, 0.0144], ["Sb", "2e", 0.3419, 0.25, 0.4112], ["Sb", "2e", 0.5783, 0.25, 0.1589], ["Sb", "2e", 0.9665, 0.25, 0.6916], ["S", "2e", 0.1245, 0.25, 0.4525], ["S", "2e", 0.2715, 0.25, 0.7945], ["S", "2e", 0.62, 0.25, 0.4437], ["S", "2e", 0.6159, 0.25, 0.9572], ["S", "2e", 0.7844, 0.25, 0.7751], ["S", "2e", 0.9591, 0.25, 0.1152]], "relaxed_in": "r²SCAN+rVV10", "starting_structure": "a calculated one from the Alexandria database"}, "values": {"static_permittivity": 95.1, "electronic_permittivity": 11.6, "ionic_permittivity": 83.5, "refractive_index": 3.41, "principal_refractive_indices": [2.974, 3.536, 3.666], "birefringence": 0.692, "reflectance_below_the_gap": 0.298, "electronic_polarisability_Å3_per_formula_unit": 46.4, "static_permittivity_tensor": [[122, 0, 25.2], [0, 105, 0], [25.2, 0, 58.2]], "electronic_permittivity_tensor": [[11.2, 0, 1.8], [0, 13.4, 0], [1.8, 0, 10.2]], "born_charges_e": [{"site": "Bi", "mean": 6.26, "tensor": [[7.24, 0, -0.53], [0, 6.97, 0], [0.12, 0, 4.59]]}, {"site": "Sb1", "mean": 4.53, "tensor": [[4.89, 0, 1.71], [0, 5.57, 0], [3.11, 0, 3.12]]}, {"site": "Sb2", "mean": 3.88, "tensor": [[3.27, 0, 0.98], [0, 5.24, 0], [0.32, 0, 3.13]]}, {"site": "Sb3", "mean": 4.47, "tensor": [[3.32, 0, 1.56], [0, 5.91, 0], [0.64, 0, 4.18]]}, {"site": "S1", "mean": -2.89, "tensor": [[-3.37, 0, -0.13], [0, -3.57, 0], [-1.37, 0, -1.74]]}, {"site": "S2", "mean": -2.65, "tensor": [[-2.75, 0, 0.51], [0, -3.73, 0], [0.3, 0, -1.48]]}, {"site": "S3", "mean": -3.03, "tensor": [[-2.19, 0, -1.26], [0, -4.2, 0], [-1.41, 0, -2.71]]}, {"site": "S4", "mean": -3.29, "tensor": [[-4.33, 0, -0.7], [0, -3.57, 0], [-0.31, 0, -1.98]]}, {"site": "S5", "mean": -3.15, "tensor": [[-2.32, 0, -0.53], [0, -3.28, 0], [-0.3, 0, -3.86]]}, {"site": "S6", "mean": -4.12, "tensor": [[-3.78, 0, -1.62], [0, -5.34, 0], [-1.09, 0, -3.25]]}], "infrared_active_frequencies_cm-1": [29, 32, 49, 53, 54, 59, 65, 81, 96, 102, 121, 144, 145, 171, 177, 191, 197, 217, 226, 229, 235, 254, 271, 288, 312, 328, 348], "permittivity_that_each_adds": [13.0, 3.79, 5.92, 0.04, 2.44, 13.1, 10.4, 9.41, 0.5, 20.2, 0.86, 1.13, 0.02, 0.53, 0.5, 0.08, 0.23, 0.06, 0.45, 0.09, 0.42, 0.1, 0.01, 0.08, 0.08, 0.15, 0.0], "other_optical_frequencies_cm-1": [23, 37, 47, 51, 52, 57, 64, 72, 82, 94, 101, 131, 149, 155, 168, 181, 185, 192, 198, 216, 224, 230, 235, 241, 266, 280, 291, 297, 322, 345], "highest_polar_longitudinal_frequency_cm-1": 348}, "ground_state": {"method": "r²SCAN+rVV10", "program": "dft", "energy_above_hull_meV_per_atom": 22, "magnetic_order": "none"}, "notes_on_the_results": {"notes": ["The least direct gap is only 1.08 eV in r²SCAN, whose gaps are usually too narrow, and spin–orbit coupling is left out, so the electronic permittivity and the figures that follow from it may be far off.", "Of the 83.5 that the ions add to the mean permittivity, 20.2 comes from the vibration at 102 cm⁻¹ (kinetic energy 75% S and 22% Sb), 13.1 from that at 59 cm⁻¹ (58% Sb, 29% S and 13% Bi) and 13.0 from that at 29 cm⁻¹ (43% Bi, 43% Sb and 14% S). The polar vibrations' mean frequency, weighted by what each adds and taken over inverse squares, is 51 cm⁻¹.", "The lowest optical vibration's kinetic energy is 67% Sb and 27% Bi, and the highest one's 85% S and 14% Sb.", "The structure's symmetry forbids piezoelectricity."]}, "run_times": {"this_property": ["r²SCAN+rVV10 finite-difference Γ-point phonons with their ground state, 2 runs (20 atoms): 4.9 min (48 k-points) and 24 min (200 k-points) on 16 vCPUs (AMD EPYC).", "r²SCAN DFPT permittivity and Born charges with their ground state (20 atoms, 48 k-points, further k-points of its own for the field's response): 96 s on 16 vCPUs (Intel Xeon 6975P-C).", "Together these used 8.1 vCPU-hours."]}}